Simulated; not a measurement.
{"formula": "OsC6N4H8Cl4", "space_group": "P-1", "property": "relaxed structure and formation energy", "method": {"name": "r²SCAN+rVV10", "program": "dft", "known_error": "On molecular and organic crystals with hydrogen in our tests, none with a Hubbard U, it put 14 formation energies 0.1 eV per atom below their measured enthalpies, and made volumes 5% too small, on average. Its competing phases and elements may have used any of our builds. Put on one zero, their energies agreed within 0.13 meV per atom in nine of ten, but about one magnetic run in fifty ended in another state."}, "notes": ["The values with spin–orbit coupling rest on a further run, with no atom moved and the spins started along c. All the others leave it out.", "The hull is built from a list of measured and predicted phases of these elements, in the same method. Most of those were relaxed by a learned potential and then loosely by DFT, which in a few left the potential's cell as it was.", "In our tests the cohesive energies of 22 transition metals missed by 0.4 eV per atom on average, and a compound carries its elements' errors in proportion.", "The formation energy leaves out zero-point energy, which matters with so much hydrogen, and in our tests those of compounds rich in N–H bonds lay 0.06 to 0.19 eV per atom below their measured enthalpies.", "The cohesive energy is relative to free atoms, and not to free molecules.", "An organic compound can lie far above the hull and still keep, since its bonds change only over high barriers.", "A label such as C1 counts that element's sites, in the structure's order.", "The formation energy is relative to hcp Os, graphite, N₂ molecules, H₂ molecules and Cl₂ molecules.", "Our list of phases has no other structure of this formula, so none was compared.", "Its gap is called direct or indirect in the zone of the magnetic cell, which is twice as large as the crystal's primitive cell and folds its bands.", "Without a U, the gap in r²SCAN+rVV10 of a compound with moments on an open d shell can be several times too narrow.", "With spin–orbit coupling a gap in r²SCAN+rVV10 is usually too narrow, so it needn't be nearer the real one than the gap without.", "The magnetic orders were compared without spin–orbit coupling, which is strong on Os, and can change which is lowest.", "r²SCAN+rVV10 can choose the wrong magnetic order, or give one to a crystal that really has none."], "values": {"formation_energy_eV_per_atom": -0.222, "energy_above_hull_meV_per_atom": 229, "cohesive_energy_eV_per_atom": 4.48, "band_gap_eV": 0.69, "gap_is_direct": false, "least_direct_gap_eV": 0.75, "density_g_per_cm3": 2.8, "volume_Å3_per_atom": 12.06, "magnetic_order": "antiferromagnetic", "kind_of_order_is_decided_in_this_method": true, "net_moment_μB_per_formula_unit": 0.0, "formation_energy_with_spin_orbit_eV_per_atom": -0.222, "band_gap_with_spin_orbit_eV": 0.58, "dimensions_of_bonding": 0, "is_polar": false, "nearest_neighbours_Å": {"N–H": 1.02, "C–H": 1.08, "C–N": 1.34, "Os–N": 2.04, "Os–Cl": 2.33}, "neighbours": {"Os": "2 N at 2.04 Å (180° apart) and 4 Cl (2 at 2.33 and 2 at 2.34 Å) [OsN₂Cl₄ octahedron]", "C1 and C2": "1 H at 1.08 Å, 1 N at 1.34 to 1.35 Å and 1 C at 1.39 Å (N–C–C 107 to 110°)", "C3": "1 H at 1.08 Å and 2 C at 1.39 Å (C–C–C 105°)", "N1": "1 C at 1.35 Å, 1 N at 1.35 Å (C–N–N 106°) and 1 Os at 2.04 Å", "N2": "1 H at 1.02 Å, 1 C at 1.34 Å and 1 N at 1.35 Å (C–N–N 111°)", "H1, H2 and H3": "1 C at 1.08 Å", "H4": "1 N at 1.02 Å, facing 1 Cl at 2.38 Å (N–H···Cl 139°)", "Cl1 and Cl2": "1 Os at 2.33 to 2.34 Å"}, "lowest_mixture_of_other_formulas": [{"formula": "NH4Cl", "space_group": "P-43m", "share_of_atoms": 0.417, "formation_energy_eV_per_atom": -0.706, "structure_is_from": "the Materials Project"}, {"formula": "C", "share_of_atoms": 0.261}, {"formula": "NH4OsCl6", "space_group": "C2/c", "share_of_atoms": 0.209, "formation_energy_eV_per_atom": -0.728, "structure_is_by_analogy": true}, {"formula": "N2", "space_group": "P4_2/mnm", "share_of_atoms": 0.087, "formation_energy_eV_per_atom": -0.047, "structure_is_from": "the Materials Project"}, {"formula": "Os", "share_of_atoms": 0.026}], "energy_above_that_mixture_meV_per_atom": 229}, "measured": ["Measured at 100 K: a = 6.511 Å, b = 7.170 Å, c = 7.498 Å, α = 115.56°, β = 110.93° and γ = 92.72° (Büchel et al., Inorganic Chemistry, 2011; COD 4325892). The relaxed volume is 3.1% smaller. In the measured cell, the relaxed fractional coordinates put every atom but H within 0.10 Å of its measured place, and every H within 0.21 Å. A measured place of H is often rough, above all where it was found with X-rays, which hardly see H and put it too near the atom that it is bonded to.", "Measured: volume 12.45 Å³/atom (100 K, diffraction)."], "structure": {"cell": {"a": 6.47, "b": 7.015, "c": 7.412, "alpha": 114.78, "beta": 110.42, "gamma": 93.65}, "sites": [["Os", "1a", 0, 0, 0], ["C", "2i", 0.2844, 0.2962, 0.4914], ["C", "2i", 0.3707, 0.7518, 0.4605], ["C", "2i", 0.4957, 0.6421, 0.3501], ["N", "2i", 0.274, 0.1566, 0.2949], ["N", "2i", 0.4871, 0.1312, 0.3288], ["H", "2i", 0.1336, 0.3441, 0.5053], ["H", "2i", 0.194, 0.7563, 0.4028], ["H", "2i", 0.433, 0.5315, 0.1785], ["H", "2i", 0.4799, 0.9772, 0.7944], ["Cl", "2i", 0.1563, 0.7011, 0.9012], ["Cl", "2i", 0.1812, 0.1439, 0.8468]], "relaxed_in": "r²SCAN+rVV10", "before_relaxation": {"source": "a measured one from the Crystallography Open Database", "space_group": "P-1", "cell": {"a": 6.511, "b": 7.17, "c": 7.498, "alpha": 115.56, "beta": 110.93, "gamma": 92.72}, "sites": [["Os", "1a", 0, 0, 0], ["C", "2i", 0.2893, 0.2936, 0.4935], ["C", "2i", 0.3691, 0.7538, 0.46], ["C", "2i", 0.4914, 0.6437, 0.3511], ["N", "2i", 0.2762, 0.1549, 0.2969], ["N", "2i", 0.4881, 0.1291, 0.3297], ["H", "2i", 0.1649, 0.3416, 0.5213], ["H", "2i", 0.2121, 0.7479, 0.3975], ["H", "2i", 0.4362, 0.5451, 0.2003], ["H", "2i", 0.4727, 0.9537, 0.7734], ["Cl", "2i", 0.1606, 0.7094, 0.896], ["Cl", "2i", 0.1764, 0.1447, 0.8512]]}}, "notes_on_the_results": {"notes": ["DFT reaches this structure both by itself and after a learned potential has taken the relaxation's first steps. No distortion of lower symmetry was looked for, except any that an order of spins or orbitals brings, so the crystal may be unstable against one.", "The strongest bonds, judged by their lengths, form separate OsC₆N₄H₈Cl₄ groups, and the shortest contact between those is H–Cl at 2.38 Å. Between atoms other than H it is N–Cl at 3.22 Å."]}, "run_times": {"relaxation_and_ground_state": ["The learned potential PET-MAD, first guess at the structure, which DFT may not use (23 atoms): 15 s on 4 vCPUs (AMD EPYC).", "r²SCAN+rVV10 single point, 15 runs: from 4 s (23 atoms, 48 k-points, light settings) to 22 s (23 atoms, 192 k-points, spin-polarised) on 16 vCPUs, summing to 2.6 min.", "r²SCAN+rVV10 relaxation, 6 runs (spin-polarised): from 14 s (23 atoms, 64 k-points, 2 steps) to 87 s (46 atoms, 90 k-points, 6 steps) on 16 vCPUs, summing to 3.3 min.", "r²SCAN+rVV10 single point with band energies, 3 runs (46 atoms, spin-polarised): from 18 s (24 k-points, bands at 13 k-points) to 2.0 min (90 k-points, bands at 155 k-points) on 16 vCPUs (AMD EPYC), summing to 3.3 min.", "r²SCAN+rVV10+SOC single point with band energies, 2 runs (46 atoms, 24 k-points): 96 s (with a search for the band edges over many further k-points) and 1.9 min (bands at 13 k-points) on 16 vCPUs (Intel Xeon).", "Together these used 3.4 vCPU-hours."]}}